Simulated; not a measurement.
{"formula": "Zr3SiC", "space_group": "Cmcm", "property": "surface energy and work function", "of": {"face": "(0 1 1)", "termination": "2 Zr, with Zr at 0.74 Å beneath it as cut"}, "method": {"name": "r²SCAN on a slab", "program": "dft", "known_error": "In our r²SCAN tests, work functions were 0.2 eV too low on average and up to 0.7 (37 faces of 16 crystals), and five elements' mean surface energies within 21% of measurement; compounds' are untested."}, "notes": ["The surface stress is rough: in our test on one face of a metal, it went from 0.8 to 1.9 N/m with the mesh and the thickness.", "The slab is bare and stoichiometric. A learned potential (PET-OMat) chose its cut and starting positions, from which r²SCAN relaxed it. A reconstruction may have been missed, and no other thickness was tried."], "values": {"surface_energy_J_per_m2": 1.97, "work_function_eV": 3.64, "tensile_surface_stress_averaged_over_directions_N_per_m": 2.4, "outer_atoms_move_out_from_slab_middle_A": {"Zr": -0.14}}, "structure": {"cell": {"a": 3.491, "b": 11.212, "c": 8.821}, "sites": [["Zr", "4c", 0, 0.0583, 0.25], ["Zr", "8f", 0, 0.3689, 0.0512], ["Si", "4c", 0, 0.7489, 0.25], ["C", "4a", 0, 0, 0]], "relaxed_in": "r²SCAN", "starting_structure": "a calculated one from the Alexandria database", "slab": {"atoms": 30, "thickness_A": 10.4, "surface_cell": {"a": 3.49, "b": 14.27, "gamma": 90.0}}}, "ground_state": {"method": "r²SCAN", "program": "dft", "energy_above_hull_meV_per_atom": 29, "magnetic_order": "none"}, "notes_on_the_results": {"notes": ["The cut breaks 28.1 Zr–Zr (3.26 to 3.51 Å), 12.0 Zr–Si (2.82 to 2.97 Å) and 4.0 Zr–C (2.30 Å) bonds per nm², besides 4.0 Zr–Si (3.47 Å) contacts, for the two new faces together."]}, "run_times": {"this_property": ["The learned potential PET-OMat, first guess at the structure, which DFT may not use (10 atoms): 9 s on 4 vCPUs (AMD EPYC).", "The learned potential PET-OMat, screening and relaxations of candidate slabs, 4 runs (at most 112 atoms): from 38 s (1 face) to 3.8 min (13 faces) on 16 vCPUs, summing to 6.2 min.", "r²SCAN relaxation in a fixed cell, 3 runs (cell with vacuum): from 39 s (30 atoms, 33 k-points, 6 steps) to 67 s (60 atoms, 30 k-points, 5 steps) on 16 vCPUs (AMD EPYC), summing to 2.5 min.", "r²SCAN relaxation in a fixed cell (20 atoms, 121 k-points, cell with vacuum, 6 steps): 5 s on one H100 GPU.", "r²SCAN single point, 6 runs: from 23 s (10 atoms, 2,048 k-points) to 58 s (60 atoms, 56 k-points, cell with vacuum) on 16 vCPUs (AMD EPYC), summing to 4.2 min.", "r²SCAN single point, 2 runs: 71 s (10 atoms, 1,216 k-points) and 3.2 min (20 atoms, 672 k-points) on 4 vCPUs (Intel Xeon).", "Together these used 3.7 vCPU-hours and 5 s of an H100.", "These runs were for 4 cuts of its faces together."]}}